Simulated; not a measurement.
{"series": "Gases in organosilicate glass (SiCOH) with one methyl group to three Si", "what_changes": "the gas", "about": "These values are gathered from the members' own records, and the series may have further members that aren't given here. A pair of members is compared in the methods that have both. The methods disagree on it if two put it in opposite orders, each by more than any stated margin, and it's otherwise too close to tell if one is within that margin. Signs are counted likewise. A percentage is null where the mean size is within the margin. Agreement between methods doesn't show that they're right.", "quantities": [{"quantity": "the energy of solution at the lowest site, above the free gas, in eV", "methods_and_checks": ["Plane-wave PAW DFT in VASP 6.6.1, at Γ, as medians over up to five periodic amorphous cells of about 100 to 150 atoms, each with one whole, neutral molecule or atom of the gas. The cells were quenched by a learned potential, or built by bond switching with an assumed chemistry, and then relaxed by DFT. A learned potential proposed the sites and paths, with N₂ standing in for O₂ and NO, and r²SCAN+rVV10 converged those that decide. The other methods are single points at its structures, and r²SCAN alone lacks long-range dispersion. There is no zero-point or thermal term. Only the whole gas is followed. One that reacts with a film may be held more tightly, or pass through in another form, which these values leave out. r²SCAN+rVV10's medians, with zero-point energy, were compared with measurements by marks that were set beforehand. For He, Ne, H₂, O₂, Ar and N₂ in plain, melt-quenched amorphous SiO₂ they're 0.07 eV from silica glass's heats of solution on average, and five bind too strongly. That passes the mark of 0.1 eV, but is 64% of their mean size, so it shows little more than that they're small. SiO₂ of ordinary density that was built by bond switching does the same. No other member was checked."], "members": [{"member": "He", "note": "In 5 of 5 cells, r²SCAN+rVV10 gives -0.03, -0.03, -0.03, -0.04 and -0.03.", "rev-vdW-DF2": -0.05, "PBE0-D3(BJ)": -0.05, "r²SCAN": 0.0}, {"member": "Ne", "note": "In 5 of 5 cells, r²SCAN+rVV10 gives -0.13, -0.14, -0.14, -0.14 and -0.15.", "rev-vdW-DF2": -0.09, "PBE0-D3(BJ)": -0.07, "r²SCAN": -0.06}, {"member": "Kr", "note": "In 5 of 5 cells, r²SCAN+rVV10 gives -0.22, -0.26, -0.28, -0.31 and -0.25.", "r²SCAN+rVV10": -0.26, "rev-vdW-DF2": -0.24, "r²SCAN": -0.05}, {"member": "Xe", "note": "In 5 of 5 cells, r²SCAN+rVV10 gives -0.23, -0.26, -0.35, -0.40 and -0.28.", "r²SCAN+rVV10": -0.28, "rev-vdW-DF2": -0.24}, {"member": "H₂", "note": "In 5 of 5 cells, r²SCAN+rVV10 gives -0.11, -0.11, -0.11, -0.11 and -0.11.", "r²SCAN+rVV10": -0.11, "rev-vdW-DF2": -0.12, "PBE0-D3(BJ)": -0.13, "r²SCAN": -0.04}, {"member": "HF", "note": "In 5 of 5 cells, r²SCAN+rVV10 gives -0.61, -0.55, -0.53, -0.56 and -0.51."}, {"member": "H₂O", "note": "In 5 of 5 cells, r²SCAN+rVV10 gives -0.55, -0.55, -0.47, -0.51 and -0.50.", "r²SCAN": -0.34}, {"member": "NH₃", "note": "In 5 of 5 cells, r²SCAN+rVV10 gives -0.46, -0.38, -0.44, -0.54 and -0.45.", "PBE0-D3(BJ)": -0.42, "r²SCAN": -0.26}, {"member": "CH₄", "note": "In 5 of 5 cells, r²SCAN+rVV10 gives -0.26, -0.28, -0.30, -0.32 and -0.29.", "rev-vdW-DF2": -0.27, "r²SCAN": -0.07}, {"member": "CO", "note": "In 5 of 5 cells, r²SCAN+rVV10 gives -0.24, -0.25, -0.28, -0.28 and -0.26. Doubts: a relaxation failed.", "r²SCAN+rVV10": -0.26, "rev-vdW-DF2": -0.24, "PBE0-D3(BJ)": -0.27, "r²SCAN": -0.07}, {"member": "N₂", "note": "In 5 of 5 cells, r²SCAN+rVV10 gives -0.22, -0.23, -0.25, -0.27 and -0.23. Doubts: a relaxation is unfinished.", "r²SCAN": -0.05}, {"member": "NO", "note": "In 5 of 5 cells, r²SCAN+rVV10 gives -0.29, -0.29, -0.30, -0.31 and -0.29. Doubts: a relaxation failed.", "rev-vdW-DF2": -0.26, "PBE0-D3(BJ)": -0.24, "r²SCAN": -0.11}, {"member": "O₂", "note": "In 5 of 5 cells, r²SCAN+rVV10 gives -0.25, -0.25, -0.26, -0.26 and -0.25.", "rev-vdW-DF2": -0.21, "PBE0-D3(BJ)": -0.19}, {"member": "HCl", "note": "In 5 of 5 cells, r²SCAN+rVV10 gives -0.44, -0.46, -0.46, -0.43 and -0.45.", "rev-vdW-DF2": -0.42, "r²SCAN": -0.24}, {"member": "CO₂", "note": "In 5 of 5 cells, r²SCAN+rVV10 gives -0.41, -0.41, -0.42, -0.43 and -0.46.", "r²SCAN+rVV10": -0.42, "rev-vdW-DF2": -0.35, "r²SCAN": -0.16}, {"member": "Cl₂", "note": "In 5 of 5 cells, r²SCAN+rVV10 gives -0.49, -0.51, -0.50, -0.58 and -0.54.", "r²SCAN": -0.17}]}, {"quantity": "the barrier to permeation, which is the highest energy on the lowest endless path minus the free gas's, in eV", "methods_and_checks": ["Plane-wave PAW DFT in VASP 6.6.1, at Γ, as medians over up to five periodic amorphous cells of about 100 to 150 atoms, each with one whole, neutral molecule or atom of the gas. The cells were quenched by a learned potential, or built by bond switching with an assumed chemistry, and then relaxed by DFT. A learned potential proposed the sites and paths, with N₂ standing in for O₂ and NO, and r²SCAN+rVV10 converged those that decide. The other methods are single points at its structures, and r²SCAN alone lacks long-range dispersion. There is no zero-point or thermal term. Only the whole gas is followed. One that reacts with a film may be held more tightly, or pass through in another form, which these values leave out. r²SCAN+rVV10's medians, with zero-point energy, were compared with measurements by marks that were set beforehand. Plain, melt-quenched amorphous SiO₂ passes, against silica glass. For He, Ne, H₂, O₂, Ar and N₂ the barriers to diffusion are off by 0.11 eV (14%) on average, and the permeabilities, at 200 to 1,000 °C, by a factor of 5. With Kr too, the permeabilities' activation energies are off by 0.16 eV (19%). Ar's barriers are too high, and O₂'s and N₂'s too low. SiO₂ of ordinary density that was built by bond switching is too open: its permeabilities are about 30 times too high, and their activation energies just miss their mark of 25%. A looser set of four barriers to diffusion, whose real films may differ from these cells, is off by 44%, and misses its mark of 35%. He's in amorphous ZrSiO₄ is within 1%, and water's is too low by under 10% in SiO₂ and by about a quarter in porous SiCOH, but H₂'s in hydrogenated carbon is six times too high. Against membranes that probably have pores or defects, with no mark, the activation energies of He and H₂ in SiC:H are six to eight times too high, and in the most methylated SiCOH, He's is about 20% too high and CO₂'s a third of the measured one. So a deposited film may pass a gas far more easily than these cells do. No other member was checked."], "members": [{"member": "He", "note": "In 5 of 5 cells, r²SCAN+rVV10 gives 0.06, 0.04, 0.22, 0.11 and 0.17. Doubts: a relaxation failed.", "r²SCAN+rVV10": 0.11, "PBE0-D3(BJ)": 0.11, "r²SCAN": 0.15}, {"member": "Ne", "note": "In 5 of 5 cells, r²SCAN+rVV10 gives 0.03, -0.02, 0.28, 0.09 and 0.16.", "r²SCAN+rVV10": 0.09, "rev-vdW-DF2": 0.21, "r²SCAN": 0.19}, {"member": "Kr", "note": "In 5 of 5 cells, r²SCAN+rVV10 gives 0.51, 0.10, 0.75, 0.63 and 0.77.", "rev-vdW-DF2": 0.72, "PBE0-D3(BJ)": 0.71}, {"member": "Xe", "rev-vdW-DF2": 0.89, "PBE0-D3(BJ)": 0.87, "r²SCAN": 1.22}, {"member": "H₂", "note": "In 5 of 5 cells, r²SCAN+rVV10 gives 0.08, 0.03, 0.32, 0.15 and 0.23. Doubts: a lower path may have been missed.", "r²SCAN+rVV10": 0.15, "rev-vdW-DF2": 0.17, "PBE0-D3(BJ)": 0.15, "r²SCAN": 0.24}, {"member": "HF", "note": "In 5 of 5 cells, r²SCAN+rVV10 gives -0.24, -0.27, -0.13, -0.25 and -0.08. Doubts: a lower path may have been missed.", "r²SCAN+rVV10": -0.24, "rev-vdW-DF2": -0.12, "PBE0-D3(BJ)": -0.12, "r²SCAN": -0.11}, {"member": "H₂O", "note": "In 5 of 5 cells, r²SCAN+rVV10 gives -0.08, -0.21, 0.08, -0.03 and -0.01. Doubts: a cell's value may be too low; a lower path may have been missed.", "rev-vdW-DF2": 0.07, "PBE0-D3(BJ)": 0.06, "r²SCAN": 0.15}, {"member": "NH₃", "note": "In 5 of 5 cells, r²SCAN+rVV10 gives 0.08, -0.09, 0.33, 0.23 and 0.29. Doubts: a relaxation failed; a lower path may have been missed.", "r²SCAN": 0.46}, {"member": "CH₄", "note": "In 5 of 5 cells, r²SCAN+rVV10 gives 0.48, 0.07, 0.66, 0.51 and 0.65. Doubts: a lower path may have been missed.", "rev-vdW-DF2": 0.64}, {"member": "CO", "note": "In 5 of 5 cells, r²SCAN+rVV10 gives 0.29, 0.00, 0.51, 0.37 and 0.45. Doubts: a lower path may have been missed; a relaxation failed.", "r²SCAN": 0.61}, {"member": "N₂", "note": "In 5 of 5 cells, r²SCAN+rVV10 gives 0.36, 0.03, 0.56, 0.40 and 0.50. Doubts: a relaxation failed; a cell's highest top wasn't reached; a relaxation is unfinished."}, {"member": "NO", "note": "In 5 of 5 cells, r²SCAN+rVV10 gives 0.17, -0.04, 0.38, 0.25 and 0.33. Doubts: a lower path may have been missed; a cell's value is only a lower bound; a relaxation failed."}, {"member": "O₂", "note": "In 5 of 5 cells, r²SCAN+rVV10 gives 0.20, -0.04, 0.41, 0.25 and 0.31. Doubts: a relaxation failed.", "PBE0-D3(BJ)": 0.43, "r²SCAN": 0.47}, {"member": "HCl", "note": "In 5 of 5 cells, r²SCAN+rVV10 gives 0.25, -0.01, 0.44, 0.40 and 0.51. Doubts: a cell's value may be too low; a relaxation failed; a lower path may have been missed.", "r²SCAN": 0.64}, {"member": "CO₂", "note": "In 5 of 5 cells, r²SCAN+rVV10 gives 0.14, -0.12, 0.32, 0.22 and 0.41. Doubts: a cell's value may be too low.", "PBE0-D3(BJ)": 0.34}, {"member": "Cl₂", "note": "In 5 of 5 cells, r²SCAN+rVV10 gives 0.45, -0.10, 0.83, 0.41 and 0.65. Doubts: a lower path may have been missed.", "rev-vdW-DF2": 0.52}]}, {"quantity": "the barrier to diffusion, which is the highest energy on the lowest endless path minus the lowest site's, in eV", "methods_and_checks": ["Plane-wave PAW DFT in VASP 6.6.1, at Γ, as medians over up to five periodic amorphous cells of about 100 to 150 atoms, each with one whole, neutral molecule or atom of the gas. The cells were quenched by a learned potential, or built by bond switching with an assumed chemistry, and then relaxed by DFT. A learned potential proposed the sites and paths, with N₂ standing in for O₂ and NO, and r²SCAN+rVV10 converged those that decide. The other methods are single points at its structures, and r²SCAN alone lacks long-range dispersion. There is no zero-point or thermal term. Only the whole gas is followed. One that reacts with a film may be held more tightly, or pass through in another form, which these values leave out. r²SCAN+rVV10's medians, with zero-point energy, were compared with measurements by marks that were set beforehand. Plain, melt-quenched amorphous SiO₂ passes, against silica glass. For He, Ne, H₂, O₂, Ar and N₂ the barriers to diffusion are off by 0.11 eV (14%) on average, and the permeabilities, at 200 to 1,000 °C, by a factor of 5. With Kr too, the permeabilities' activation energies are off by 0.16 eV (19%). Ar's barriers are too high, and O₂'s and N₂'s too low. SiO₂ of ordinary density that was built by bond switching is too open: its permeabilities are about 30 times too high, and their activation energies just miss their mark of 25%. A looser set of four barriers to diffusion, whose real films may differ from these cells, is off by 44%, and misses its mark of 35%. He's in amorphous ZrSiO₄ is within 1%, and water's is too low by under 10% in SiO₂ and by about a quarter in porous SiCOH, but H₂'s in hydrogenated carbon is six times too high. Against membranes that probably have pores or defects, with no mark, the activation energies of He and H₂ in SiC:H are six to eight times too high, and in the most methylated SiCOH, He's is about 20% too high and CO₂'s a third of the measured one. So a deposited film may pass a gas far more easily than these cells do. No other member was checked."], "members": [{"member": "He", "note": "In 5 of 5 cells, r²SCAN+rVV10 gives 0.09, 0.07, 0.25, 0.15 and 0.20. Doubts: a relaxation failed.", "r²SCAN+rVV10": 0.15, "rev-vdW-DF2": 0.19, "PBE0-D3(BJ)": 0.16, "r²SCAN": 0.15}, {"member": "Ne", "note": "In 5 of 5 cells, r²SCAN+rVV10 gives 0.16, 0.12, 0.41, 0.24 and 0.31.", "r²SCAN+rVV10": 0.24, "PBE0-D3(BJ)": 0.3}, {"member": "Kr", "r²SCAN": 1.0}, {"member": "Xe", "rev-vdW-DF2": 1.3, "PBE0-D3(BJ)": 1.32, "r²SCAN": 1.33}, {"member": "H₂", "note": "In 5 of 5 cells, r²SCAN+rVV10 gives 0.20, 0.14, 0.44, 0.26 and 0.34. Doubts: a lower path may have been missed.", "r²SCAN+rVV10": 0.26, "rev-vdW-DF2": 0.3, "r²SCAN": 0.27}, {"member": "HF", "note": "In 5 of 5 cells, r²SCAN+rVV10 gives 0.37, 0.28, 0.39, 0.32 and 0.43. Doubts: a lower path may have been missed.", "PBE0-D3(BJ)": 0.39}, {"member": "H₂O", "note": "In 5 of 5 cells, r²SCAN+rVV10 gives 0.47, 0.35, 0.55, 0.48 and 0.49. Doubts: a cell's value may be too low; a lower path may have been missed."}, {"member": "NH₃", "note": "In 5 of 5 cells, r²SCAN+rVV10 gives 0.54, 0.29, 0.77, 0.77 and 0.74. Doubts: a relaxation failed; a lower path may have been missed.", "rev-vdW-DF2": 0.8}, {"member": "CH₄", "note": "In 5 of 5 cells, r²SCAN+rVV10 gives 0.74, 0.35, 0.95, 0.83 and 0.94. Doubts: a lower path may have been missed.", "PBE0-D3(BJ)": 0.92}, {"member": "CO", "note": "In 5 of 5 cells, r²SCAN+rVV10 gives 0.54, 0.25, 0.79, 0.66 and 0.70. Doubts: a lower path may have been missed; a relaxation failed.", "r²SCAN": 0.72}, {"member": "N₂", "note": "In 5 of 5 cells, r²SCAN+rVV10 gives 0.58, 0.25, 0.81, 0.66 and 0.73. Doubts: a relaxation failed; a cell's highest top wasn't reached; a relaxation is unfinished.", "PBE0-D3(BJ)": 0.76, "r²SCAN": 0.72}, {"member": "NO", "note": "In 5 of 5 cells, r²SCAN+rVV10 gives 0.45, 0.25, 0.68, 0.56 and 0.62. Doubts: a lower path may have been missed; a cell's value is only a lower bound; a relaxation failed.", "rev-vdW-DF2": 0.64, "PBE0-D3(BJ)": 0.64, "r²SCAN": 0.59}, {"member": "O₂", "note": "In 5 of 5 cells, r²SCAN+rVV10 gives 0.45, 0.21, 0.67, 0.50 and 0.57. Doubts: a relaxation failed."}, {"member": "HCl", "note": "In 5 of 5 cells, r²SCAN+rVV10 gives 0.69, 0.44, 0.90, 0.83 and 0.97. Doubts: a cell's value may be too low; a relaxation failed; a lower path may have been missed.", "rev-vdW-DF2": 0.82, "r²SCAN": 0.86}, {"member": "CO₂", "note": "In 5 of 5 cells, r²SCAN+rVV10 gives 0.55, 0.29, 0.74, 0.65 and 0.88. Doubts: a cell's value may be too low.", "PBE0-D3(BJ)": 0.71}, {"member": "Cl₂", "note": "In 5 of 5 cells, r²SCAN+rVV10 gives 0.95, 0.41, 1.33, 0.98 and 1.20. Doubts: a lower path may have been missed.", "rev-vdW-DF2": 1.05, "r²SCAN": 1.04}]}]}